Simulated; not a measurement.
{"formula": "Si", "space_group": "Fd-3m", "property": "the electronic and static permittivities, Born charges and optical vibrations at Γ", "method": {"name": "the dielectric response, starting from the crystal as relaxed in RPBE", "program": "our DFT code", "run_in": "RPBE", "as_run": ["Our DFT code calculated the response to a field and the vibrations at Γ by perturbation theory in RPBE, for the relaxed crystal. The k-mesh may be coarse for the vibrations. It wasn't refined further, since a small error in their forces would change the static permittivity by under 4%."], "by_quantity": ["birefringence: RPBE, of the electrons alone, at long wavelengths; in size", "refractive index: RPBE, of the electrons alone, at long wavelengths"], "in_general": "Perturbation theory gives the electronic permittivity and, except in most magnets, the Born charges. Where it can't take the ground state's functional, another stands in. Harmonic vibrations give the ions' part. Against measurements, r²SCAN's electronic permittivity was typically 5% off (HSE06's 2%), at worst 31% high or 66% low, and the top frequency 3%. Across 120 crystals, r²SCAN's static permittivity was typically 4% off below 20, and 21% above. Our DFT code gives the electrons' response and force constants. A repeat uses VASP. Our own scripts take slopes where runs give only forces or Berry phases, impose symmetry and sum rules, find the modes, and apply Gonze and Lee's formulas."}, "notes": ["Our DFT code calculated the response to a field and the vibrations at Γ by perturbation theory in RPBE, for the relaxed crystal. The k-mesh may be coarse for the vibrations. It wasn't refined further, since a small error in their forces would change the static permittivity by under 4%.", "The Born charges are zero by symmetry."], "structure": {"origin_choice": 2, "cell": {"a": 5.502}, "sites": [["Si", "8a", 0.125, 0.125, 0.125]], "relaxed_in": "RPBE", "starting_structure": "a measured one from the Crystallography Open Database"}, "values": {"electronic_permittivity": 12.77, "static_permittivity": 12.8, "refractive_index": 3.574, "birefringence": 0, "lowest_optical_vibration_at_Γ_in_cm⁻¹": 499, "highest_vibration_at_Γ_without_the_longitudinal_shift_in_cm⁻¹": 499, "highest_vibration_at_Γ_with_the_longitudinal_shift_in_cm⁻¹": 499}, "notes_on_the_results": {"notes": ["Electronic permittivity ε∞, with the ions held: 12.77. Well below the gap and above the vibrations, the mean gives a refractive index of 3.574.", "No vibration is polar, so the static permittivity is the same.", "Optical vibrations at Γ in cm⁻¹: 499 (×3)."]}, "run_times": {"this_calculation": ["Our DFT code, RPBE DFPT Γ-point phonons, permittivity and Born charges with their ground state (2 atoms, 7×7×7 k-mesh, 8×8×8 k-mesh for the field's response in a reduced basis): 5 s on 4 vCPUs (Intel Xeon)."]}}